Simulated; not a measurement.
{"step": "Ta(CH3)3Cl* → Ta(CH3)3* + Cl*", "face": "ε-TaN(10-11)", "about": "Part of a network of reactions for the thermal atomic layer deposition of TaN on itself. The slab was cut from the crystal at rev-vdW-DF2's lattice (a = 5.210, c = 2.913 Å), and is 9.2 Å thick, with its lowest 58% of atoms held and N outermost. In rev-vdW-DF2 it had the lowest surface energy of 12 endings with the film's own formula, of 4 low-index faces that aren't polar, each in its smallest cell. In rev-vdW-DF2's tests of this slab with Cl, CO and an adatom, a finer k-mesh than the energies' moved an energy of adsorption by up to 0.02 eV (0.7%), a wider cell (where the site was the same) by 0.006 eV (0.3%), and more held layers by 0.03 eV (1.1%), where the percentages are of those energies' mean size. Vibrations are taken on a rigid slab, so by the reduced mass the stretch of a bond to one of its N, other than H's, can be a quarter or more too low. The film is taken to be this form of the crystal, though it may grow in another, or be amorphous.", "method": "Plane-wave PAW DFT in our DFT code. rev-vdW-DF2 made the structures and vibrations, from starts that learned potentials proposed, and r²SCAN+rVV10, optB88-vdW and RPBE are single points on those structures. optB88-vdW is close kin to rev-vdW-DF2, so their agreement shows little, and RPBE has no dispersion, so it binds large fragments too weakly. A star marks what is adsorbed. Each fragment is alone in its cell on a clean face, where a film that grows is crowded and rough. Energies are electronic, with no zero-point energy unless they say so. The slab is Ta48N48, with its lowest 56 atoms held, in a cell of 1.12 nm² by 27.5 Å, with a dipole correction. Its k-mesh is 2×2 shifted for structures and 3×3 shifted for energies, which are extrapolated from a Gaussian smearing of 0.2 eV. Each energy had a search for lower electronic states. rev-vdW-DF2's also tested for a magnet, and the other methods have spin only where it found one. Wavenumbers are with the slab held still, so by the reduced mass the stretch of a bond to one of its atoms is too low, by up to about half where that atom is much the lighter. Reactants and products are each at their lowest found, and apart, from runs that aren't among those timed here. Atoms count as bonded within 1.22 times the sum of their covalent radii plus 0.1 Å, and hollows of different stacking aren't told apart.", "search": "The learned potential PET-MAD began 18 scans and 40 guesses with the bonds half made, and refined the lowest, which it also tried at 24 other places. Another learned potential climbed from 32 copies of the lowest tops. DFT tried 3 of the lowest paths, and a lower one may exist. Moves between sites and conformers are taken to be faster than the step. One calculator jumped between all these structures, which is the likely cause of any warning on its trajectory's energy.", "known_errors": ["Against 15 barriers of small molecules on Ru, Rh, Ir and NiAl, derived from measurements (three are those of functionals that match molecular beams, one of them RPBE), the mean absolute error was 0.41 eV (46% of the mean size) in rev-vdW-DF2, 0.50 (55%) in r²SCAN+rVV10, 0.35 (39%) in optB88-vdW and 0.16 (18%) in RPBE. On average rev-vdW-DF2 put the 7 from the gas 0.56 eV (77%) too low, the 5 splittings on the surface 0.29 eV (31%) too low and the 3 recombinations 0.28 eV (22%) too high. In rev-vdW-DF2, 29 differences between them of over 0.2 eV (0.87 on average) were 58% off, and 86% had the right sign. So rev-vdW-DF2 missed our pass mark (0.2 eV and 25%, with differences under 50% off and 85% right in sign). RPBE met it. Trends between faces are barely tested. No measured case had a halogen, a precursor or a large ligand, or was on Mo or a silicide.", "In all 26 whole reactions that were checked against tabulated enthalpies (of metal halides, carbonyls and RuO₄), all four methods put the way from the gaseous precursor to the film too far uphill, by a mean 1.6 to 1.9 eV a molecule (47% to 57% of the mean size). Their spread doesn't show this error, and how it's shared among the steps is unknown.", "A random 162 steps were searched again on PET-MAD alone, about three times as hard and from another seed. In rev-vdW-DF2 its top was over 0.1 eV lower (about 14% of a typical barrier) in 24, and that much higher in 11. Only 10 of the lower ones were converged saddles that lead to the products, and those were at most 0.5 eV lower.", "As a test of the program alone, VASP made r²SCAN+rVV10 single points on the same structures for 1099 steps of smaller fragments without spin. Its barriers differed from our DFT code's by a mean 0.004 eV (0.6% of their mean size), and by at most 0.03."], "outcome": "The top is a saddle that was converged on DFT's forces, with a negative curvature along its mode. DFT relaxations from its two sides gave the structures before and after it. Those could stop at 0.05 eV/Å, so either may be a shelf and no true minimum.", "top_above_the_reactants_eV": {"rev-vdW-DF2": 0.09, "r²SCAN+rVV10": 0.12, "optB88-vdW": 0.16, "RPBE": 0.4, "range": "0.31 eV, 161% of their mean size (0.07 eV without RPBE)"}, "reaction_energy_eV": {"rev-vdW-DF2": -0.53, "r²SCAN+rVV10": -0.51, "optB88-vdW": -0.52, "RPBE": -0.42, "range": "0.11 eV, 22% of their mean size (0.02 eV without RPBE)", "signs": "agree"}, "rates": {"about": "By transition-state theory, at kT/h over the highest in free energy of the top and the two sides, with no tunnelling, diffusion or count of equivalent paths. Where two fragments meet, a constant is per site, and is to be multiplied by both coverages. The adsorbate's atoms vibrate harmonically on a rigid slab, with imaginary modes and those under 50 cm⁻¹ raised to that, which understates the entropy of what is loosely bound.", "°C": [200, 300, 400], "forward": {"rev-vdW-DF2_zero_point_change_to_the_top_eV": 0.0, "rev-vdW-DF2_prefactor_over_the_top_at_300_°C_per_s": "1.7e+12", "log10_rate_constant_per_s": {"rev-vdW-DF2": [11.3, 11.5, 11.6], "r²SCAN+rVV10": [10.9, 11.2, 11.4], "optB88-vdW": [10.5, 10.8, 11.0], "RPBE": [8.0, 8.8, 9.3], "range": [3.3, 2.7, 2.3], "range_without_RPBE": [0.8, 0.7, 0.6]}}, "backward": {"rev-vdW-DF2_zero_point_change_to_the_top_eV": 0.06, "rev-vdW-DF2_prefactor_over_the_top_at_300_°C_per_s": "1.1e+12", "log10_rate_constant_per_s": {"rev-vdW-DF2": [4.8, 6.0, 6.9], "r²SCAN+rVV10": [4.7, 6.0, 6.8], "optB88-vdW": [4.1, 5.5, 6.4], "RPBE": [2.7, 4.3, 5.5], "range": [2.1, 1.7, 1.4], "range_without_RPBE": [0.7, 0.5, 0.5]}}}, "in_rev-vdW-DF2": {"apart": {"Ta(CH3)3Cl*": "Ta to 1 N and 3 Ta; C to 1 Ta; H to 1 Ta; Cl to 1 Ta", "Ta(CH3)3*": "Ta to 1 N and 4 Ta; C to 1 Ta (×2); H to 1 Ta (×2)", "Cl*": "Cl to 2 Ta"}, "along_the_path": {"before": {"eV_against_the_top_on_the_structures_mesh": -0.07, "parting_Ta1–Cl14_Å": 2.77, "bonded": "Ta to 2 N and 3 Ta; C to 1 Ta (×2); H to 1 Ta; Cl to 2 Ta"}, "top": {"eV_against_the_top_on_the_structures_mesh": 0.0, "parting_Ta1–Cl14_Å": 3.25, "bonded": "Ta to 2 N and 3 Ta; C to 1 Ta (×2); H to 1 Ta; Cl to 2 Ta"}, "after": {"eV_against_the_top_on_the_structures_mesh": -0.46, "parting_Ta1–Cl14_Å": 4.5, "bonded": "Ta to 2 N and 4 Ta; C to 1 Ta (×2); Cl to 1 Ta"}}, "at_the_top": {"bonds_to_the_slab_Å": {"Ta1–N(s)": [2.0, 2.15], "Ta1–Ta(s)": [2.89, 2.92, 3.0], "C2–Ta(s)": [2.53], "C6–Ta(s)": [2.27], "H7–Ta(s)": [2.23], "Cl14–Ta(s)": [2.48, 2.87]}, "own_bonds_Å": {"Ta1–C2": 2.25, "Ta1–C6": 2.39, "Ta1–C10": 2.21}, "bader_charge_e": -0.24, "bader_charges_e": {"Ta1": 1.87, "C2": -0.48, "C6": -0.57, "C10": -0.47, "Cl14": -0.66}, "work_function_eV": {"clean": 4.28, "with_it": 4.16}, "d_band_centre_of_the_bonded_atoms_when_clean_eV": 0.9, "largest_move_of_a_slab_atom_Å": 0.17, "wavenumbers_cm-1": "60i 60 90 117 141 154 155 167 198 221 255 265 311 330 380 409 435 453 499 513 545 620 629 717 1158 1195 1215 1317 1351 1367 1380 1382 1395 2773 2806 2847 2887 2953 2971 3002 3018 3028", "structure_Å": "Ta1 0.00 0.00 1.13; C2 0.44 -2.13 1.74; H3 0.06 -3.07 1.28; H4 -0.32 -2.01 2.56; H5 1.43 -2.33 2.18; C6 2.26 0.35 1.83; H7 3.18 -0.23 1.55; H8 1.83 -0.27 2.62; H9 2.57 1.30 2.28; C10 -0.34 0.87 3.13; H11 -1.34 0.58 3.49; H12 -0.37 1.96 2.99; H13 0.38 0.68 3.94; Cl14 -2.90 1.46 1.21; Ta(s) -1.75 0.53 -1.25; Ta(s) 0.31 -2.14 -0.78; N(s) 0.29 1.12 -0.67; Ta(s) 2.42 0.45 -0.44; N(s) -1.36 -1.07 0.13; Ta(s) -3.00 3.23 -0.53"}}, "run_times": ["a search for a fragment's poses with the learned potential PET-MAD (110 atoms): 1,296 s on 16 vCPUs (AMD EPYC).", "a search for a step's saddles with the learned potential PET-MAD (110 atoms): 988 s on 16 vCPUs (AMD EPYC).", "rev-vdW-DF2 search for a saddle and its ends in our DFT code, with the learned potential PET-MAD choosing the steps, 2 runs (110 atoms): 998 to 1,468 s each on 16 vCPUs (AMD EPYC, Intel Xeon).", "rev-vdW-DF2 relaxation of a slab in our DFT code (96 atoms): 72 s on 16 vCPUs (AMD EPYC).", "rev-vdW-DF2 single point on a slab in our DFT code, with a search for lower electronic states, 3 runs (96 to 110 atoms): 88 to 829 s each on 16 vCPUs (AMD EPYC, Intel Xeon).", "r²SCAN+rVV10 single point on a slab in our DFT code, with a search for lower electronic states, 2 runs (96 to 110 atoms): 280 to 718 s each on 16 vCPUs (AMD EPYC, Intel Xeon).", "optB88-vdW single point on a slab in our DFT code, with a search for lower electronic states, 2 runs (96 to 110 atoms): 127 to 258 s each on 16 vCPUs (Intel Xeon).", "RPBE single point on a slab in our DFT code, with a search for lower electronic states, 2 runs (96 to 110 atoms): 103 to 144 s each on 16 vCPUs (AMD EPYC, Intel Xeon).", "searches for saddles and their ends with a learned potential, and not DFT (110 atoms): 21 s on one shared H100.", "rev-vdW-DF2 force constants of an adsorbate by finite differences in our DFT code, 3 runs (110 atoms): 949 to 1,300 s each on 16 vCPUs (AMD EPYC, Intel Xeon)."]}